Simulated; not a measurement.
{"formula": "Cr2Pd9Zn", "space_group": "P4/mmm", "property": "magnetocrystalline anisotropy and orbital moments", "method": {"name": "r²SCAN with spin–orbit coupling, in the projected form, by second variation, summed by tetrahedra", "program": "dft", "known_error": "On 20 ferromagnetic metals in our tests, given their measured structures and orders, it had the measured easy direction for 16 and the anisotropy constant within a factor of two for 10, but another order can reverse its sign. r²SCAN has no unique form for spins that can tilt. On 60 random magnets with small cells, in the DFT code but with smearing, older PAW data and coarser k-meshes, the spin–orbit part in its multicollinear form, which we trust less, differed from the projected form's by a median of 21%, and had the other sign for 6. In the projected form, second variation came within 10% of self-consistent runs for 56 of the 58 of those that had both."}, "notes": ["The anisotropy is for 0 K, and includes the dipolar energy. We haven't tested the orbital moments against measurements.", "The remaining notes are on the crystal's structure and ground state.", "r²SCAN puts the magnetic metals Cr, Fe and Co too low in energy beside many of their compounds, so one that has been made can seem unstable, most of all where that element is among its competing phases.", "r²SCAN can give a metal moments that are too large, or that the real one lacks, and can choose the wrong order."], "structure": {"cell": {"a": 3.885, "c": 11.661}, "sites": [["Cr", "2g", 0, 0, 0.3318], ["Pd", "1c", 0.5, 0.5, 0], ["Pd", "2e", 0, 0.5, 0.5], ["Pd", "2h", 0.5, 0.5, 0.3332], ["Pd", "4i", 0, 0.5, 0.1659], ["Zn", "1a", 0, 0, 0]], "relaxed_in": "r²SCAN", "starting_structure": "a calculated one from the Alexandria database"}, "values": {"anisotropy_constant_MJ_per_m3": -0.32, "anisotropy_energy_meV_per_magnetic_atom": -0.18, "easy_plane_at_right_angles_to": "c", "direction_is_clear_of_the_k_point_error": true, "orbital_moments_μB": {"spins along c": {"Cr": 0.018}, "spins along a": {"Cr": 0.019}}}, "ground_state": {"method": "r²SCAN", "program": "dft", "energy_above_hull_meV_per_atom": 11, "magnetic_order": "antiferromagnetic"}, "notes_on_the_results": {"notes": ["In the calculated order, spins are opposed in all of the Cr–Cr pairs at 3.88 Å and in all at 3.92 Å. The real crystal's pattern can be another.", "Spin–orbit coupling is added to the collinear state by second variation. In r²SCAN the spin moments within atomic spheres are Cr ±3.39 μB.", "The spins lie in the plane at right angles to c. Along c they cost 0.175 meV per magnetic atom more, so K = −0.319 MJ/m³, to within about 0.056 from the k-points and how they are summed.", "In meV per magnetic atom, the energy along a less that along c is made of −0.206 from spin–orbit coupling in second variation with smearing, +0.019 from removing the smearing and +0.011 from the dipolar fields between the atoms (without a sample's shape). Half the change in each element's spin–orbit energy is Cr +0.014, Pd −0.230, Zn +0.001. That splits what two elements cause together equally between them, and would add up to the first part if second order were exact.", "Orbital moments are means over a site's atoms, projected on orthogonalised (Löwdin) atomic orbitals, in second variation, and positive where parallel to the atom's spin.", "The dipolar part is summed over the spin density of the run without spin–orbit coupling. It leaves out each atom's field on itself, taking an atom to be all the points that lie nearest to it.", "In its projected form, r²SCAN sees the spin density only along the direction that is being tested, so a tilt of the spins away from that direction has no exchange field.", "The finest k-mesh has 1,176 points. The directions' energies are summed on it by tetrahedra, which have no smearing but converge more slowly with the k-mesh. The density, the spin and orbital moments and the elements' shares have a Gaussian smearing of 0.1 eV. The PAW data and the cutoff, of 528 eV, are the defaults of the DFT code."]}, "run_times": {"this_property": ["r²SCAN single point (24 atoms, 147 k-points, spin-polarised): 55 s on 8 vCPUs (Intel Xeon).", "NumPy and SciPy, dipolar sum over the spin density: 22 s on 8 vCPUs (Intel Xeon).", "r²SCAN single point with force-theorem magnetic anisotropy, continued from the converged state (24 atoms, 147 k-points, 1,176-point k-mesh for the non-self-consistent bands, spin-polarised): 10 min on 8 vCPUs (Intel Xeon).", "Together these used 94 vCPU-minutes."]}}